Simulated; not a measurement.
{"formula": "AgCoO3", "space_group": "P-1", "property": "relaxed structure and formation energy", "method": {"name": "r²SCAN+U (U = 2.3 eV on Co)", "program": "dft", "known_error": "On oxides and halides with a U in our tests, it missed measured formation enthalpies by 0.03 eV per atom and volumes by 1% on average. Its competing phases and elements may have used any of our builds. Put on one zero, their energies agreed within 0.13 meV per atom in nine of ten, but about one magnetic run in fifty ended in another state."}, "notes": ["A learned potential took the relaxation's first steps, and DFT finished it. No distortion of lower symmetry was looked for, except any that an order of spins or orbitals brings, so the crystal may be unstable against one.", "The hull is built from a list of measured and predicted phases of these elements, in the same method. Most of those were relaxed by a learned potential and then loosely by DFT, which in a few left the potential's cell as it was.", "The energies of the metals with a U, and of O₂, F₂ and Cl₂, each have a shift that is fitted to measured formation enthalpies.", "A label such as O1 counts that element's sites, in the structure's order.", "The formation energy is relative to fcc Ag, Co's fitted energy and O₂'s fitted energy.", "In a compound of low-spin Fe, Co or Ni without moments, the gap in r²SCAN+U can be too wide as well as too narrow."], "caution": "Some of these results are doubtful; see the notes after them.", "structure": {"cell": {"a": 4.842, "b": 4.969, "c": 5.266, "alpha": 68.94, "beta": 86.63, "gamma": 64.01}, "sites": [["Ag", "2i", 0.1666, 0.2085, 0.4595], ["Co", "2i", 0.3363, 0.8182, 0.0187], ["O", "2i", 0.0322, 0.0249, 0.2218], ["O", "2i", 0.3109, 0.2289, 0.8086], ["O", "2i", 0.4295, 0.3837, 0.2167]], "relaxed_in": "r²SCAN+U (U = 2.3 eV on Co)", "before_relaxation": {"source": "a calculated one from the Materials Project", "space_group": "P-1", "cell": {"a": 4.934, "b": 5.063, "c": 5.57, "alpha": 68.77, "beta": 88.8, "gamma": 61.74}, "sites": [["Ag", "2i", 0.1539, 0.2244, 0.4381], ["Co", "2i", 0.3387, 0.8164, 0.0161], ["O", "2i", 0.0407, 0.0017, 0.2179], ["O", "2i", 0.3248, 0.2191, 0.8035], ["O", "2i", 0.4262, 0.3913, 0.1979]]}}, "values": {"formation_energy_eV_per_atom": -0.562, "energy_above_hull_meV_per_atom": 186, "band_gap_eV": 0.27, "gap_is_direct": false, "least_direct_gap_eV": 0.3, "density_g_per_cm3": 6.76, "volume_Å3_per_atom": 10.55, "magnetic_order": "none", "list_of_orders": [{"order": "spins opposed in all of the Co–Co pairs at 2.84 Å and none at 2.93 Å (1.4 μB on Co)", "energy_meV_per_magnetic_atom": -3.0}, {"order": "parallel spins (1.5 μB on Co)", "energy_meV_per_magnetic_atom": 0}, {"order": "spins opposed in none of the Co–Co pairs at 2.84 Å and all at 2.93 Å (1.4 μB on Co)", "energy_meV_per_magnetic_atom": 11.4}, {"order": "spins opposed in all of the Co–Co pairs at 2.84 Å and all at 2.93 Å (1.3 μB on Co)", "energy_meV_per_magnetic_atom": 13.3}], "dimensions_of_bonding": 3, "is_polar": false, "nearest_neighbours_Å": {"Co–O": 1.87, "Ag–O": 2.0}, "neighbours": {"Ag": "6 O (4 at 2.00 to 2.12 and 2 at 2.65 to 2.67 Å), 2 Ag at 2.81 and 2.93 Å and 1 Co at 2.81 Å [1 more O at 3.18 Å]", "Co": "6 O at 1.87 to 1.93 Å [CoO₆ octahedron, angles 78 to 103°]", "O1": "2 Co at 1.91 and 1.93 Å and 2 Ag at 2.06 and 2.12 Å", "O2": "2 Co at 1.87 and 1.89 Å and 2 Ag at 2.06 and 2.65 Å", "O3": "2 Co at 1.88 and 1.89 Å and 2 Ag at 2.00 and 2.67 Å"}, "shortest_distances_of_other_pairs_Å": {"Co–Co": 2.84}, "lowest_mixture_of_other_formulas": [{"formula": "AgCoO2", "space_group": "P6_3/mmc", "share_of_atoms": 0.8, "formation_energy_eV_per_atom": -0.935, "structure_is_from": "the Materials Project"}, {"formula": "O2", "share_of_atoms": 0.2}], "energy_above_that_mixture_meV_per_atom": 186}, "notes_on_the_results": {"notes": ["With a gap as narrow as this crystal's, r²SCAN+U can put the wrong valley lowest, as it does in Ge.", "Through its 6 O, Ag shares a face with 1 Co, edges with 3 Ag, and corners with 9 Co. Through its 6 O, Co shares a face with 1 Ag, edges with 3 Co, and corners with 9 Ag.", "Another structure of this formula, one from the Materials Project in space group R-3, lies 6 meV per atom above the crystal.", "This is the lowest state found from 46 collinear starts. The list's distances and energies, per Co, are from rougher runs with fewer k-points, on one structure close to the final one. With the two compared states relaxed and with the full k-points, this state lies 89 meV per Co below parallel spins. Of the final runs with clear moments, the lowest is antiferromagnetic, with moments of up to 1.1 μB, and lies 52 meV per Co above the ground state.", "Occupations of the d shells' natural orbitals, out of 1 for each spin, with U = 2.3 eV on Co: Co, 0.98, 0.97, 0.95, 0.37, 0.36 in both spins.", "The band gap is indirect, from the zone-boundary point k = (0.5, 0.5, 0) to the zone-boundary point k = (0, 0.5, 0). The least direct gap lies at the zone-boundary point k = (0, 0.5, 0). Here k is in the reciprocal axes of the conventional cell."]}, "run_times": {"relaxation_and_ground_state": ["The learned potential PET-OMat, first guess at the structure, which DFT may not use (10 atoms): 7 s on 4 vCPUs (AMD EPYC).", "r²SCAN+U single point, 13 runs (10 atoms): from 15 s (180 k-points, light settings) to 49 s (100 k-points, spin-polarised) on 4 vCPUs (Intel Xeon), summing to 6.8 min.", "r²SCAN+U single point, 83 runs: from 11 s (10 atoms, 180 k-points, spin-polarised, light settings) to 2.1 min (10 atoms, 800 k-points, spin-polarised) on 16 vCPUs (Intel Xeon), summing to 28 min.", "r²SCAN+U search for the lowest filling of the orbitals, 2 runs (10 atoms, 3×3×3 k-mesh, spin-polarised, light settings): 76 s to 2.5 min each on 4 vCPUs (Intel Xeon).", "r²SCAN+U relaxation, 11 runs: from 27 s (10 atoms, 384 k-points, 8 steps) to 3.3 min (10 atoms, 384 k-points, spin-polarised, 10 steps) on 16 vCPUs (Intel Xeon), summing to 15 min.", "r²SCAN+U single point (20 atoms, 90 k-points, spin-polarised, light settings): 37 s on 16 vCPUs (Intel Xeon).", "r²SCAN+U single point with band energies, 3 runs (10 atoms, 384 k-points): from 10 s (bands at 15 k-points) to 23 s (bands at 574 k-points) on 16 vCPUs (Intel Xeon), summing to 50 s.", "Together these used 13 vCPU-hours."]}}